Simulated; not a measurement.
{"formula": "YCr4C4", "space_group": "I4/m", "property": "relaxed structure and formation energy", "method": {"name": "r²SCAN", "program": "dft", "known_error": "On magnetic metals in our tests, it missed measured formation enthalpies by 0.08 eV per atom and volumes by 2% on average. Its competing phases and elements may have used any of our builds. Put on one zero, their energies agreed within 0.13 meV per atom in nine of ten, but about one magnetic run in fifty ended in another state."}, "notes": ["A learned potential took the relaxation's first steps, and DFT finished it. No distortion of lower symmetry was looked for, except any that an order of spins or orbitals brings, so the crystal may be unstable against one.", "The hull is built from a list of measured and predicted phases of these elements, in the same method. Most of those were relaxed by a learned potential and then loosely by DFT, which in a few left the potential's cell as it was.", "In our tests the cohesive energies of 22 transition metals missed by 0.4 eV per atom on average, and a compound carries its elements' errors in proportion.", "The states at the Fermi level are averaged over about 0.1 eV.", "The formation energy is relative to hcp Y (ferromagnetic in r²SCAN, unlike the real metal; the moments lower that metal by about 40 meV per Y atom), antiferromagnetic bcc Cr and graphite.", "Our list of phases has no other structure of this formula, so none was compared.", "r²SCAN puts the magnetic metals Cr, Fe and Co too low in energy beside many of their compounds, so one that has been made can seem unstable, most of all where that element is among its competing phases. In our tests, the formation energies of CoSb, Co₂P, Zr₂Co, HfCo₂, FeGe, FeSi and Cr₃Si lay about 0.1 to 0.2 eV per atom above measured ones, but those of Pt's alloys with Cr or Fe (CrPt₃, FePt, FePt₃ and Fe₃Pt) lay about as far below.", "r²SCAN can give a metal moments that are too large, or that the real one lacks, and can choose the wrong order."], "caution": "Some of these results are doubtful; see the notes after them.", "structure": {"cell": {"a": 7.743, "c": 3.243}, "sites": [["Y", "2a", 0, 0, 0], ["Cr", "8h", 0.178, 0.3654, 0], ["C", "8h", 0.2534, 0.5991, 0]], "relaxed_in": "r²SCAN", "before_relaxation": {"source": "a guess, made by putting other elements into another crystal's structure, and relaxing or resizing it with learned potentials", "space_group": "I4/m", "cell": {"a": 7.777, "c": 3.223}, "sites": [["Y", "2a", 0, 0, 0], ["Cr", "8h", 0.1773, 0.3663, 0], ["C", "8h", 0.2563, 0.599, 0]]}}, "values": {"formation_energy_eV_per_atom": -0.18, "energy_above_hull_meV_per_atom": 0, "cohesive_energy_eV_per_atom": 5.57, "band_gap_eV": 0.0, "states_at_fermi_level_per_eV_per_atom": 0.55, "unenhanced_sommerfeld_coefficient_mJ_per_K2_per_mol_of_atoms": 1.29, "density_g_per_cm3": 5.89, "volume_Å3_per_atom": 10.8, "magnetic_order": "ferromagnetic", "kind_of_order_is_decided_in_this_method": false, "net_moment_μB_per_formula_unit": 3.58, "dimensions_of_bonding": 3, "is_polar": false, "nearest_neighbours_Å": {"Cr–C": 1.9, "Y–C": 2.62}, "neighbours": {"Y": "8 C at 2.62 Å, 12 Cr at 3.15 Å and 2 Y at 3.24 Å [YC₈ cube]", "Cr": "4 C (1 at 1.90, 1 at 1.93 and 2 at 1.96 Å), 6 Cr (2 at 2.66 and 4 at 2.93 Å) and 3 Y at 3.15 Å", "C": "4 Cr (1 at 1.90, 1 at 1.93 and 2 at 1.96 Å) and 2 Y at 2.62 Å"}, "lowest_mixture_of_other_formulas": [{"formula": "Cr3C2", "space_group": "Pnma", "share_of_atoms": 0.625, "formation_energy_eV_per_atom": -0.004, "structure_is_from": "the Materials Project"}, {"formula": "Y4C7", "space_group": "P2_1/c", "share_of_atoms": 0.306, "formation_energy_eV_per_atom": -0.451, "structure_is_from": "the Materials Project"}, {"formula": "Cr", "share_of_atoms": 0.069}], "energy_above_that_mixture_meV_per_atom": -40}, "notes_on_the_results": {"notes": ["Through its 8 C, Y shares faces with 2 Y, edges with 12 Cr, and corners with 8 Cr. Through its 4 C, Cr shares edges with 3 Y and 2 Cr, and corners with 2 Y and 8 Cr (Cr–C–Cr 99 to 171°).", "The relaxed crystal is itself among the listed phases, one built by analogy with a form of TmCr₄C₄.", "The magnetic order is undecided, since the lowest states are too close to rank with confidence."]}, "run_times": {"relaxation_and_ground_state": ["The learned potential PET-OMat, first guess at the structure, which DFT may not use (9 atoms): 9 s on 4 vCPUs (Intel Xeon).", "r²SCAN single point, 5 runs (9 atoms): from 6 s (375 k-points, light settings) to 12 s (375 k-points, spin-polarised, light settings) on 4 vCPUs, summing to 41 s.", "r²SCAN single point, 20 runs (spin-polarised): from 5 s (18 atoms, 162 k-points, light settings) to 81 s (36 atoms, 192 k-points, light settings) on 16 vCPUs (AMD EPYC), summing to 5.6 min.", "r²SCAN relaxation, 5 runs (spin-polarised): from 11 s (9 atoms, 375 k-points, 7 steps) to 33 s (18 atoms, 192 k-points, 6 steps) on 16 vCPUs (AMD EPYC), summing to 97 s.", "r²SCAN single point (18 atoms, 192 k-points, spin-polarised, light settings): 1.8 min on 16 vCPUs (AMD EPYC).", "r²SCAN single point with band energies (9 atoms, 1,296 k-points, bands at 317 k-points, spin-polarised): 13 s on 16 vCPUs (AMD EPYC).", "Together these used 2.5 vCPU-hours."]}}